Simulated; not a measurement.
{"formula": "K3NaOs2O8", "space_group": "P-3m1", "property": "orbital make-up of the electronic states", "method": {"name": "r²SCAN, with Löwdin's projections of the states", "program": "our DFT code", "known_error": "In our tests on 61 crystals, our DFT code and VASP agreed within 0.05 eV on a centre and 1 point on a share nine times in ten, but another choice of orbitals often changes a share by 10 to 60% of itself, and typically moves a centre by 0.1 eV, or by 0.3 for an early metal's d and 0.7 for a metal's p."}, "notes": ["Our DFT code projects the states on free atoms' orbitals, made orthogonal by Löwdin's method, and our own script averages over energy, so counts and shares are approximate.", "A shell's centre is the mean energy of the middle 80% of its filled states, over all its element's atoms, and its marks are the means around their 10% and 90% points. Its count includes its share of the bonds, so a formally empty shell has one too.", "What a shell has below the lowest energy that is counted, as in the 2s bands of N, O and F, is left out, so its count can be short.", "Energies are from the valence-band top, and states are counted down to −12 eV, or −17 for K 3p. A shell may have gaps between its marks, so its centre is a mean and needn't be a level. Weight in a distant band can pull a mark far out, and the centre too.", "The shares of the highest filled and the lowest empty state are means over any states that are degenerate with them. Those within 0.3 eV can differ, since a flatter band nearby can outweigh that state.", "The rest of the states lies in shells that aren't named, such as most elements' outer s, or in no orbital, as between the atoms. Most metals' empty p shells aren't projected on, so their neighbours' counts and shares take in part of that weight.", "These states are calculated without spin–orbit coupling, which would split Os 5d.", "The remaining notes are on the crystal's structure and ground state.", "With spin–orbit coupling a gap in r²SCAN is usually too narrow, so it needn't be nearer the real one than the gap without.", "The magnetic orders were compared without spin–orbit coupling, which is strong on Os, and can change which is lowest.", "r²SCAN can choose the wrong magnetic order, or give one to a crystal that really has none."], "caution": "The crystal's structure or ground state is in some doubt; see the notes after the results.", "structure": {"cell": {"a": 5.94, "c": 7.673}, "sites": [["K", "1a", 0, 0, 0], ["K", "2d", "1/3", "2/3", 0.3568], ["Na", "1b", 0, 0, 0.5], ["Os", "2d", "1/3", "2/3", 0.7953], ["O", "2d", "1/3", "2/3", 0.0256], ["O", "6i", 0.1744, 0.8256, 0.6973]], "relaxed_in": "r²SCAN", "starting_structure": "a calculated one, made by putting other elements into a structure from the Materials Project or the Crystallography Open Database and relaxing it with the learned potential PET-OMat"}, "values": {"filled_shells": {"K 3p": {"electrons_per_atom": 6.0, "centre_eV": -13.9, "lower_mark_eV": -14.0, "upper_mark_eV": -13.8}, "Os 5d": {"electrons_per_atom": 5.1, "centre_eV": -6.13, "lower_mark_eV": -7.3, "upper_mark_eV": -0.3}, "O 2p": {"electrons_per_atom": 4.9, "centre_eV": -4.6, "lower_mark_eV": -7.0, "upper_mark_eV": -2.4}}, "shares_within_0.3_eV_of_the_valence_band_top_percent": {"O 2p": 53, "Os 5d": 43, "the rest": 4}, "shares_within_0.3_eV_of_the_conduction_band_bottom_percent": {"Os 5d": 52, "O 2p": 43, "the rest": 5}, "shares_of_the_highest_filled_state_percent": {"O 2p": 54, "Os 5d": 43, "the rest": 3}, "shares_of_the_lowest_empty_state_percent": {"Os 5d": 53, "O 2p": 41, "the rest": 6}}, "ground_state": {"method": "r²SCAN", "program": "our DFT code", "energy_above_hull_meV_per_atom": 62, "magnetic_order": "antiferromagnetic"}, "notes_on_the_results": {"notes": ["The highest energy at which K 3p holds most of the states is −13.80 eV, and the next band begins 6.35 eV above that.", "The remaining notes are on the crystal's structure and ground state.", "Without a U, the gap in r²SCAN of a compound with moments on an open d shell can be several times too narrow."]}, "run_times": {"this_property": ["Our DFT code, r²SCAN single point with density of states (28 atoms, 5×5×5 k-mesh, 11×11×11 k-mesh for the density of states, spin-polarised): 1.8 min on 16 vCPUs (AMD EPYC)."]}}